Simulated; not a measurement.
{"formula": "KHgSbSe3", "space_group": "P2_1/m", "property": "relaxed structure and formation energy", "method": {"name": "r²SCAN+rVV10", "program": "dft"}, "notes": ["The values with spin–orbit coupling rest on a further run, with no atom moved. All the others leave it out.", "The hull is built from a list of measured and predicted phases of these elements, in the same method. Most of those were relaxed by a learned potential and then loosely by DFT, which in a few left the potential's cell as it was.", "A label such as Se1 counts that element's sites, in the structure's order.", "Our list of phases has no other structure of this formula, so none was compared.", "The gap in r²SCAN+rVV10 is typically 20 to 30% too narrow, by our tests."], "structure": {"cell": {"a": 8.764, "b": 4.232, "c": 9.94, "beta": 102.73}, "sites": [["K", "2e", 0.1907, 0.25, 0.2441], ["Hg", "2e", 0.1032, 0.25, 0.6166], ["Sb", "2e", 0.6662, 0.25, 0.1232], ["Se", "2e", 0.1167, 0.25, 0.8874], ["Se", "2e", 0.565, 0.25, 0.8575], ["Se", "2e", 0.7761, 0.25, 0.4859]], "relaxed_in": "r²SCAN+rVV10", "before_relaxation": {"source": "a calculated one from the Alexandria database", "space_group": "P2_1/m", "cell": {"a": 9.203, "b": 4.272, "c": 10.178, "beta": 101.59}, "sites": [["K", "2e", 0.177, 0.25, 0.2298], ["Hg", "2e", 0.104, 0.25, 0.6132], ["Sb", "2e", 0.6548, 0.25, 0.1273], ["Se", "2e", 0.1371, 0.25, 0.8829], ["Se", "2e", 0.5725, 0.25, 0.8661], ["Se", "2e", 0.79, 0.25, 0.4996]]}}, "values": {"formation_energy_eV_per_atom": -0.589, "energy_above_hull_meV_per_atom": 38, "cohesive_energy_eV_per_atom": 2.68, "band_gap_eV": 1.41, "gap_is_direct": false, "least_direct_gap_eV": 1.48, "density_g_per_cm3": 5.53, "volume_Å3_per_atom": 29.96, "magnetic_order": "none", "formation_energy_with_spin_orbit_eV_per_atom": -0.59, "band_gap_with_spin_orbit_eV": 1.34, "least_direct_gap_with_spin_orbit_eV": 1.4, "dimensions_of_bonding": 3, "is_polar": false, "nearest_neighbours_Å": {"Sb–Se": 2.59, "Hg–Se": 2.67, "K–Se": 3.32}, "neighbours": {"K": "7 Se at 3.32 to 3.46 Å", "Hg": "4 Se (3 at 2.67 and 1 at 2.87 Å) and 2 Hg at 3.36 Å [HgSe₄ tetrahedron, angles 105 to 117°]", "Sb": "5 Se (1 at 2.59, 2 at 2.86 and 2 at 2.97 Å) [SbSe₅ square pyramid; 1 more Se at 3.52 Å]", "Se1": "1 Hg at 2.67 Å, 2 Sb at 2.86 Å and 3 K (2 at 3.45 and 1 at 3.46 Å)", "Se2": "3 Sb (1 at 2.59 and 2 at 2.97 Å) and 2 K at 3.32 Å", "Se3": "3 Hg (2 at 2.67 and 1 at 2.87 Å) and 2 K at 3.38 Å"}, "shortest_distances_of_other_pairs_Å": {"Hg–Sb": 3.6, "K–Hg": 3.82, "Sb–Sb": 3.98}, "lowest_mixture_of_other_formulas": [{"formula": "KSbSe2", "space_group": "P-1", "share_of_atoms": 0.667, "formation_energy_eV_per_atom": -0.814, "structure_is_from": "the Materials Project"}, {"formula": "HgSe", "space_group": "P3_221", "share_of_atoms": 0.333, "formation_energy_eV_per_atom": -0.254, "structure_is_from": "the Materials Project"}], "energy_above_that_mixture_meV_per_atom": 38}, "measured": ["Measured on KHgSbSe3 (orthorhombic): band gap 1.85 eV."], "notes_on_the_results": {"notes": ["DFT reaches this structure both by itself and after a learned potential has taken the relaxation's first steps. No distortion of lower symmetry was looked for, except any that an order of spins or orbitals brings, so the crystal may be unstable against one.", "Through its 4 Se, Hg shares edges with 2 Hg, and corners with 2 Hg (Hg–Se–Hg 105°) and 2 Sb. Through its 5 Se, Sb shares edges with 4 Sb, and corners with 2 Hg. That count leaves out K.", "The formation energy is relative to bcc K, solid Hg, rhombohedral Sb and trigonal Se.", "The HgSe in the mixture lies 24 meV per atom below its usual form, which is in space group F-43m (COD 9000047).", "No moments survive from a start with parallel spins.", "The band gap is indirect, from a point near k = (0.52, 0.31, −0.47) to the zone-boundary point k = (0.5, 0, −0.5). The least direct gap lies at the zone-boundary point k = (0.5, 0, −0.5). Here k is in the reciprocal axes of the conventional cell."], "on_the_method": {"known_error": "On compounds with a large volume per atom in our tests, it missed measured formation enthalpies by 0.06 eV per atom and volumes by 1.7% on average. Its competing phases and elements may have used any of our builds. Put on one zero, their energies agreed within 0.13 meV per atom in nine of ten, but about one magnetic run in fifty ended in another state."}}, "run_times": {"relaxation_and_ground_state": ["The learned potential PET-MAD, first guess at the structure, which DFT may not use (12 atoms): 19 s on 4 vCPUs (Intel Xeon).", "r²SCAN+rVV10 single point, 3 runs (12 atoms): from 12 s (18 k-points) to 33 s (24 k-points, spin-polarised) on 4 vCPUs (Intel Xeon), summing to 78 s.", "r²SCAN+rVV10 single point (12 atoms, 100 k-points): 14 s on 16 vCPUs (Intel Xeon).", "r²SCAN+rVV10 relaxation, 2 runs (12 atoms): 10 s (30 k-points, 2 steps) and 24 s (24 k-points, 10 steps) on 16 vCPUs (Intel Xeon).", "r²SCAN+rVV10 relaxation (12 atoms, 16 k-points, 10 steps): 43 s on 4 vCPUs (Intel Xeon).", "r²SCAN+rVV10 single point with band energies, 3 runs (12 atoms, 30 k-points): from 10 s (bands at 30 k-points) to 16 s (bands at 86 k-points) on 16 vCPUs (Intel Xeon), summing to 41 s.", "r²SCAN+rVV10+SOC single point with band energies (12 atoms, 18 k-points, bands at 13 k-points): 19 s on 16 vCPUs (Intel Xeon).", "Together these used 38 vCPU-minutes."]}}